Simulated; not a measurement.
{"step": "CO* → C* + O*", "covered_by": "Si*, 15 in the cell, or 13.0 a nm²", "face": "NiSi(111)", "about": "Part of a network of reactions for the thermal atomic layer deposition of NiSi on itself. The slab was cut from the crystal at rev-vdW-DF2's lattice (a = 5.156, b = 3.364, c = 5.600 Å), and is 8.2 Å thick, with its lowest 57% of atoms held and Ni and Si outermost. In rev-vdW-DF2 it had the lowest surface energy, by only 1 to 3%, of 39 endings of 9 low-index faces that aren't polar, each in its smallest cell, at chemical potentials midway between those of the film's equilibria with its two neighbouring solids. In rev-vdW-DF2's tests of this slab with Cl, CO and an adatom, a finer k-mesh than the energies' moved an energy of adsorption by up to 0.01 eV (0.8%), a wider cell (where the site was the same) by 0.009 eV (0.7%), and more held layers by 0.03 eV (2.3%), where the percentages are of those energies' mean size.", "method": "Plane-wave PAW DFT in our DFT code. rev-vdW-DF2 made the structures and vibrations, from starts that learned potentials proposed, and r²SCAN+rVV10, optB88-vdW and RPBE are single points on those structures. optB88-vdW is close kin to rev-vdW-DF2, so their agreement shows little. RPBE has no dispersion, so it binds large fragments too weakly, to the slab and to each other. A star marks what is adsorbed. Energies are electronic, with no zero-point energy unless they say so. PET-MAD ran with D3 dispersion. The slab is Ni42Si48, with its lowest 51 atoms held, in a cell of 1.16 nm² by 25 Å, with a dipole correction. Its k-mesh is 2×2 shifted for structures and 3×3 shifted for energies, which are extrapolated from a Gaussian smearing of 0.2 eV. Each energy had a search for lower electronic states. rev-vdW-DF2's also tested for a magnet, and the other methods have spin only where it found one. In a bond or a structure the slab's atoms are marked (s) and the layer's (l), and z is from the slab's highest atom under the layer alone. Atoms count as bonded within 1.22 times the sum of their covalent radii plus 0.1 Å, and hollows of different stacking aren't told apart. Wavenumbers are with the slab held still, so by the reduced mass the stretch of a bond to one of its atoms is too low, by up to about half where that atom is much the lighter. The layer is held still too, so the stretch of a heavy atom's bond to one of its light atoms can be several times too low. The layer serves as the surface. Its atoms stay near their places in the lowest arrangement found in which all touch the slab, and none of the slab's moves by over about 1.8 Å. Each energy is taken against that layer alone. Whatever the equation names is added to the whole layer. Whether such a layer would form, or last at a process's temperature, isn't tested here. Each reactant and product is at its lowest found, in a cell of its own with the whole layer.", "the_layer_alone_in_rev-vdW-DF2": {"copies_by_their_bonds": {"Si to 2 Si": 6, "Si to 2 Ni and 1 Si": 3, "Si to 1 Ni and 2 Si": 3, "Si to 1 Ni and 1 Si": 3}, "contacts_of_bonding_length_between_copies": {"Si–Si": 21}}, "search": "The learned potential PET-MAD began 18 scans and 40 guesses with the bonds half made, and refined the lowest. DFT tried 3 of its lowest paths, and a lower one may exist. Moves between sites are taken to be faster than the step.", "known_errors": ["Against 15 barriers of small molecules on Ru, Rh, Ir and NiAl, derived from measurements (three are those of functionals that match molecular beams, one of them RPBE), the mean absolute error was 0.41 eV (46% of the mean size) in rev-vdW-DF2, 0.50 (55%) in r²SCAN+rVV10, 0.35 (39%) in optB88-vdW and 0.16 (18%) in RPBE. On average rev-vdW-DF2 put the 7 from the gas 0.56 eV (77%) too low, the 5 splittings on the surface 0.29 eV (31%) too low and the 3 recombinations 0.28 eV (22%) too high. In rev-vdW-DF2, 29 differences between them of over 0.2 eV (0.87 on average) were 58% off, and 86% had the right sign. So rev-vdW-DF2 missed our pass mark (0.2 eV and 25%, with differences under 50% off and 85% right in sign). RPBE met it. Trends between faces are barely tested. No measured case had a halogen, a precursor or a large ligand, or was on Mo or a silicide.", "That check is of clean faces. Among spectators only two values were checked, water's binding among O on Ru and CO's barrier to burning among O on Rh (with 0.44 of a layer, against the measured 0.5), and the mean absolute error was 0.18 eV (20% of the mean size) in rev-vdW-DF2, 0.33 (37%) in r²SCAN+rVV10, 0.18 (21%) in optB88-vdW and 0.27 (30%) in RPBE. These are too few for a pass.", "A lower arrangement may exist. A fragment that is no step's reactant has seldom had such a start.", "Of 161 random states and tops on covered faces, a search twice as long from another seed found one lower by over 0.1 eV for 29 (18%), by 1.12 eV at most, and only a higher one for 25. It found one for 1 of the 2 that had none.", "In 14 random cases with no spin in the narrower cells, VASP's r²SCAN+rVV10 gave the saddles' heights over their two ends within 0.008 eV of this program's on average (1.0% of their mean size), and 0.04 eV at worst."], "outcome": "The top is a saddle that was converged on DFT's forces, with a negative curvature along its mode. DFT relaxations from its two sides gave the structures before and after it. Those could stop at 0.05 eV/Å, so either may be a shelf and no true minimum.", "top_above_the_reactants_eV": {"covered": {"rev-vdW-DF2": 0.57, "r²SCAN+rVV10": 0.66, "optB88-vdW": 0.51, "RPBE": 0.93, "range": "0.42 eV, 63% of their mean size (0.15 eV without RPBE)"}, "clean": {"rev-vdW-DF2": 0.95, "r²SCAN+rVV10": 0.87, "optB88-vdW": 0.95, "RPBE": 1.39}}, "top_above_the_free_molecule_eV": {"covered": {"rev-vdW-DF2": 0.28, "r²SCAN+rVV10": 0.37, "optB88-vdW": 0.22, "RPBE": 1.11, "range": "0.89 eV, 180% of their mean size (0.15 eV without RPBE)", "signs": "agree"}, "clean": {"rev-vdW-DF2": -0.06, "r²SCAN+rVV10": -0.2, "optB88-vdW": -0.04, "RPBE": 0.71}}, "top_above_the_products_eV": {"covered": {"rev-vdW-DF2": 2.02, "r²SCAN+rVV10": 2.0, "optB88-vdW": 2.11, "RPBE": 1.94, "range": "0.17 eV, 8% of their mean size (0.11 eV without RPBE)"}, "clean": {"rev-vdW-DF2": 2.01, "r²SCAN+rVV10": 2.35, "optB88-vdW": 2.03, "RPBE": 2.07}}, "reaction_energy_eV": {"covered": {"rev-vdW-DF2": -1.45, "r²SCAN+rVV10": -1.34, "optB88-vdW": -1.6, "RPBE": -1.01, "range": "0.59 eV, 44% of their mean size (0.26 eV without RPBE)", "signs": "agree"}, "clean": {"rev-vdW-DF2": -1.06, "r²SCAN+rVV10": -1.48, "optB88-vdW": -1.08, "RPBE": -0.68}}, "rise_of_the_top_from_the_clean_face_eV": {"rev-vdW-DF2": 0.34, "r²SCAN+rVV10": 0.57, "optB88-vdW": 0.25, "RPBE": 0.4, "range": "0.32 eV, 82% of their mean size (0.32 eV without RPBE)", "signs": "agree"}, "rates": {"about": "By transition-state theory, at kT/h over the highest in free energy of the top and the two sides, with no tunnelling, diffusion or count of equivalent paths. Where two fragments meet, a constant is per site, and is to be multiplied by both coverages. The adsorbate's atoms vibrate harmonically on a rigid slab, with imaginary modes and those under 50 cm⁻¹ raised to that, which understates the entropy of what is loosely bound. They leave out the layer's own vibrations and the entropy of its arrangements.", "°C": [200, 300, 400], "forward": {"rev-vdW-DF2_zero_point_change_to_the_top_eV": -0.04, "rev-vdW-DF2_prefactor_over_the_top_at_300_°C_per_s": "1.2e+12", "log10_rate_constant_per_s": {"rev-vdW-DF2": [6.5, 7.5, 8.2], "r²SCAN+rVV10": [5.5, 6.7, 7.5], "optB88-vdW": [7.1, 8.0, 8.6], "RPBE": [2.6, 4.3, 5.4], "range": [4.5, 3.7, 3.2], "range_without_RPBE": [1.6, 1.3, 1.1]}}, "backward": {"rev-vdW-DF2_zero_point_change_to_the_top_eV": -0.04, "rev-vdW-DF2_prefactor_over_the_top_at_300_°C_per_s": "8.9e+12", "log10_rate_constant_per_s": {"rev-vdW-DF2": [-8.2, -4.4, -1.8], "r²SCAN+rVV10": [-8.0, -4.3, -1.7], "optB88-vdW": [-9.1, -5.2, -2.5], "RPBE": [-7.3, -3.7, -1.2], "range": [1.8, 1.5, 1.3], "range_without_RPBE": [1.1, 0.9, 0.8]}}, "from_the_gas": {"about": "Of an ideal gas that is trapped at every collision, and then either leaves or takes this step, on 15 sites a nm².", "collisions_per_site_and_s_at_10_Pa": [15000.0, 14000.0, 13000.0], "log10_chance_per_collision": {"rev-vdW-DF2": [-7.3, -6.7, -6.2], "r²SCAN+rVV10": [-8.2, -7.5, -6.9], "optB88-vdW": [-6.6, -6.1, -5.8], "RPBE": [-16.2, -14.0, -12.5], "range": [9.6, 7.9, 6.7], "range_without_RPBE": [1.6, 1.4, 1.1]}}}, "in_rev-vdW-DF2": {"apart": {"CO*": "C to 2 Si", "C*": "C to 4 Si", "O*": "O to 2 Si"}, "along_the_path": {"before": {"eV_against_the_top_on_the_structures_mesh": -0.01, "parting_C1–O2_Å": 1.59, "bonded": "C to 3 Si; O to 2 Si"}, "top": {"eV_against_the_top_on_the_structures_mesh": 0.0, "parting_C1–O2_Å": 1.72, "bonded": "C to 3 Si; O to 2 Si"}, "after": {"eV_against_the_top_on_the_structures_mesh": -1.47, "parting_C1–O2_Å": 2.77, "bonded": "C to 3 Si; O to 2 Si"}}, "at_the_top": {"bonds_to_the_slab_Å": {"C1–Si(l)": [1.85, 1.94], "C1–Si(s)": [1.9], "O2–Si(l)": [1.79, 1.81]}, "own_bonds_Å": {"C1–O2": 1.72}, "bader_charge_e": -2.99, "bader_charges_e": {"C1": -1.67, "O2": -1.32}, "work_function_eV": {"the_layer_alone": 4.43, "with_it": 4.47}, "wavenumbers_cm-1": "218i 322 413 460 528 752", "structure_Å": "C1 0.00 0.00 1.67; O2 1.32 -0.82 2.41; Si(s) 0.13 -0.29 -0.20; Si(l) 1.78 0.76 1.67; Si(l) -1.77 -0.42 2.01; Si(l) 1.94 -2.29 1.58"}}, "notes": ["In RPBE the reactant lies above the free molecule at this structure, so barriers and rates from that state mean little there."], "doubts": ["Some of these results are doubtful; see the notes after them."], "notes_on_the_results": {"doubts": ["C* moves distant atoms of the slab or the layer by up to 0.61 Å, so its energy may include a change of the face itself.", "C* on the clean face moves distant atoms of the slab by up to 0.46 Å, so its energy may include a change of the face itself.", "The top moves an atom of the slab or the layer by 0.85 Å, so it doesn't simply lie on the face as that was cut."]}, "run_times": ["a search for a fragment's layers with the learned potential PET-MAD (111 atoms): 1,681 s on 16 vCPUs (AMD EPYC).", "anneals by molecular dynamics, and relaxations with a learned potential, and not DFT (105 atoms): 44 s on one shared H100.", "relaxations with a learned potential, and not DFT (105 atoms): 4 s on one shared H100.", "rev-vdW-DF2 relaxation of a slab in our DFT code, 4 runs (105 atoms): 53 to 264 s each on 16 vCPUs (AMD EPYC, Intel Xeon).", "rev-vdW-DF2 single point on a slab in our DFT code, with a search for lower electronic states, 3 runs (105 to 107 atoms): 82 to 534 s each on 16 vCPUs (AMD EPYC, Intel Xeon).", "a search for a fragment's poses with the learned potential PET-MAD (107 atoms): 180 s on 16 vCPUs (AMD EPYC).", "a search for a step's saddles with the learned potential PET-MAD (107 atoms): 2,033 s on 16 vCPUs (Intel Xeon).", "rev-vdW-DF2 search for a saddle and its ends in our DFT code, with the learned potential PET-MAD choosing the steps (107 atoms): 2,128 s on 16 vCPUs (Intel Xeon).", "r²SCAN+rVV10 single point on a slab in our DFT code, with a search for lower electronic states, 2 runs (105 to 107 atoms): 137 to 445 s each on 16 vCPUs (AMD EPYC, Intel Xeon).", "optB88-vdW single point on a slab in our DFT code, with a search for lower electronic states, 2 runs (105 to 107 atoms): 40 to 68 s each on 16 vCPUs (AMD EPYC).", "RPBE single point on a slab in our DFT code, with a search for lower electronic states, 2 runs (105 to 107 atoms): 33 to 39 s each on 16 vCPUs (AMD EPYC).", "rev-vdW-DF2 force constants of an adsorbate by finite differences in our DFT code (107 atoms): 650 s on 16 vCPUs (Intel Xeon)."]}